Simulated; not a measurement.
{"formula": "La2O3", "space_group": "Ia-3", "property": "a dopant's or impurity's charge states, levels and formation energy", "of": {"defect": "interstitial H"}, "series": ["Guests between the atoms in La2O3 (Ia-3)", "H between the atoms in different crystals"], "results": {"r²SCAN": {"method": {"name": "r²SCAN supercell at one k-point, searched from several starting structures in PBEsol, corrected for its size, and set against HSE06's band edges, with the energies of the states that are stable or nearly so from a larger supercell of 160 atoms", "program": "VASP 6.6.1 for the supercells and the alignment of the band edges, and our DFT code for the host's permittivities, gap in HSE06 and competing phases, with our own scripts for the search, the relaxations and the size correction", "known_error": "As it's run here, 10 levels of interstitial hydrogen were 0.07 eV from measured ones on average, or 25% of their mean depth, and mostly too deep. The tests of the method as it's run here weren't blind: the calculation, and our rules for which values count, were refined after results on those cases had been seen, though nothing was fitted to them. With earlier builds and no larger supercell, a blind test passed our mark on hydrogen in eight semiconductors, whose depths were 0.07 eV from measured ones on average (17% of the mean depth). In wide gaps hydrogen came out deep where a shallow state is also seen. Formation energies were checked only for 8 interstitial 3d metals in Si, and were 0.43 eV (16%) from measured ones on average, and mostly too low.", "formation_energies": "They are VASP's, all lowered by 0.03 eV, which is our DFT code's difference from it on single points at a charge of +1, each with its own elements. That is because VASP's PAW files here are lighter."}, "values": {"host_band_gap_in_HSE06_eV": 4.92, "stable_charges": [1, -1], "further_charges_may_be_stable": true, "transition_levels": [{"charges": "+1/-1", "above_valence_band_eV": 2.96, "below_conduction_band_eV": 1.96}], "formation_energy_with_fermi_level_at_valence_band_top_eV": {"+1": -1.94, "-1": 3.99}, "formation_energy_with_fermi_level_in_mid_gap_eV": 0.52, "growth_for_these_energies": {"favours_the_defect": "most", "chemical_potentials_from_elements_at_0_K_eV": {"H": -0.71}, "in_equilibrium_with": ["H₂ gas at 1000 K and 1 bar"]}}, "bader_charges": {"method": "Bader's partition of r²SCAN's density in our DFT code, on VASP's structures and spins, in units of e. They are usually much smaller than formal charges.", "by_the_cell's_charge": {"+1": {"guest": 0.55, "nearest_neighbours": [{"element": "O", "count": 1, "mean_charge": -1.34, "in_the_perfect_crystal": -1.4}]}, "−1": {"guest": -0.65, "nearest_neighbours": [{"element": "La", "count": 4, "mean_charge": 2.09, "in_the_perfect_crystal": 2.1}, {"element": "O", "count": 6, "mean_charge": -1.39, "in_the_perfect_crystal": -1.4}]}}}, "second_code": {"method": "Our DFT code repeated the stable states in r²SCAN as single points on VASP's structures and spins, with its own PAW files and its own energies of the elements. It then searched each for a lower electronic state, with the spin free and the atoms held. The structures, the band edges, any change in a larger supercell and any hydrogen-like estimate are taken from the first calculation, so those aren't checked.", "formation_energy_from_the_elements_in_mid_gap": {"VASP_eV": -0.16, "dft_eV": -0.19, "difference_as_percent": -18.4}, "search_by_charge": {"+1": "It found no state more than 0.05 eV lower.", "−1": "It found no state more than 0.05 eV lower."}}}, "HSE06": {"method": {"name": "HSE06 supercell at one k-point, with the atoms relaxed from where r²SCAN left them after a search in PBEsol, and corrected for its size, with r²SCAN's changes of energy in a larger supercell of 160 atoms", "program": "Our DFT code, after the semilocal runs in VASP 6.6.1, with our own scripts for the search, the relaxations and the size correction", "known_error": "As it's run here, 10 levels of interstitial hydrogen were 0.06 eV from measured ones on average, or 23% of their mean depth. The tests of the method as it's run here weren't blind: the calculation, and our rules for which values count, were refined after results on those cases had been seen, though nothing was fitted to them. With an earlier build of VASP, no larger supercell and the atoms held, a blind test passed our mark on hydrogen in eight semiconductors, whose depths were 0.09 eV from measured ones on average (20% of the mean depth). In wide gaps hydrogen came out deep where a shallow state is also seen."}, "values": {"host_band_gap_eV": 4.94, "stable_charges": null, "transition_levels": [{"charges": "+1/-1", "above_valence_band_eV": null, "below_conduction_band_eV": null}]}}, "DD-RSH-CAM": {"method": {"name": "DD-RSH-CAM supercell at one k-point, with the atoms relaxed from where r²SCAN left them after a search in PBEsol, and corrected for its size, with r²SCAN's changes of energy in a larger supercell of 160 atoms", "program": "Our DFT code, after the semilocal runs in VASP 6.6.1, with our own scripts for the search, the relaxations and the size correction", "known_error": "As it's run here, 10 levels of interstitial hydrogen were 0.18 eV from measured ones on average, or 67% of their mean depth, and mostly too deep. We count that as a miss. The tests of the method as it's run here weren't blind: the calculation, and our rules for which values count, were refined after results on those cases had been seen, though nothing was fitted to them. With an earlier build of VASP, no larger supercell and the atoms held, a blind test passed our mark on hydrogen in eight semiconductors, whose depths were 0.13 eV from measured ones on average (29% of the mean depth). In wide gaps hydrogen came out deep where a shallow state is also seen."}, "values": {"host_band_gap_eV": 6.22, "stable_charges": null, "transition_levels": [{"charges": "+1/-1", "above_valence_band_eV": null, "below_conduction_band_eV": null}]}}}, "agreement": "This defect has settled charges or levels only in r²SCAN, so no other functional confirms them.", "formation_energy_from_the_elements_in_mid_gap": {"about": "The guest comes from its element at 0 K, and any atom that it replaces returns to its own, so no compound limits their chemical potentials. The Fermi level is in the middle of HSE06's gap, and each method has its own lowest charge there. The elements have r²SCAN's structures and magnetic orders in each method, but for weak moments and moves worth under 0.05 eV, and any change that r²SCAN found in a larger supercell is added in each. Unless it's noted otherwise, the r²SCAN and rev-vdW-DF2 values are VASP's, shifted by our DFT code's difference from it on single points in r²SCAN. The HSE06 value comes from the same code and supercells as its levels, with no dispersion forces. The rev-vdW-DF2 value comes from single points in VASP on r²SCAN's structures and spins, at each charge within 0.5 eV of the lowest in r²SCAN. HSE06's and rev-vdW-DF2's formation energies haven't been checked against measurements.", "r²SCAN": {"program": "VASP, shifted towards our DFT code", "charge": 1, "energy_eV": -0.19}, "HSE06": {"program": "our DFT code", "charge": 1, "energy_eV": -0.33, "by_charge_with_fermi_level_at_valence_band_top_eV": {"+1": -2.81}}, "rev-vdW-DF2": {"program": "VASP, shifted towards our DFT code", "charge": 1, "energy_eV": -0.01}, "agreement": {"on_the_sign": "too near zero to tell", "spread_eV": 0.32, "spread_as_percent_of_the_mean_size": 181}}, "explaining_quantities": {"about": "These are for the first supercell, and the charges that came out stable, except those whose energy is only an estimate. Each functional relaxes from the last one's structure, and stops once it's predicted to gain under 8 meV more (16 in r²SCAN, after its first step), so distances may be a few hundredths of an Å off its own minimum, or still the last one's. One k-point can split bonds that should be equal, by as much as 6% for a soft centre in a narrow gap, and so a splitting of that size doesn't show a real distortion. A guest's move off its site may be false too. Orbitals are Kohn–Sham ones at the supercell's one k-point, which misses the band edges, and count from that functional's own valence-band top with no correction for the cell's charge, so they aren't transition levels. The nearest atoms needn't all be bonded.", "host_band_edges_on_r²SCAN's_structure_with_the_mean_potentials_aligned": {"r²SCAN": {"valence_band_top_eV": 0.0, "conduction_band_bottom_eV": 3.9}, "HSE06": {"valence_band_top_eV": -0.68, "conduction_band_bottom_eV": 4.25}}, "host_static_permittivity_in_r²SCAN_principal_values": [17.3, 17.3, 17.3], "r²SCAN": {"moments_and_shares": "within VASP's atomic spheres", "by_charge": {"+1": {"no_atom_moved_in_this_functional": true, "nearest_atoms_Å": {"O": [0.99, 2.07], "La": [2.5, 2.83]}, "largest_move_of_a_host_atom_Å": 0.41, "the_cell's_moment_μB": 0, "highest_filled_orbital": {"eV": -0.1, "percent_on_the_guest": 0}, "lowest_empty_orbital": {"eV": 4.11, "percent_on_the_guest": 0}}, "-1": {"no_atom_moved_in_this_functional": true, "nearest_atoms_Å": {"La": [2.46, 2.48, 2.48, 2.49], "O": [2.72, 2.72, 2.72, 2.76, 2.76, 2.76]}, "largest_move_of_a_host_atom_Å": 0.17, "the_cell's_moment_μB": 0, "highest_filled_orbital": {"eV": 0.34, "percent_on_the_guest": 24}, "lowest_empty_orbital": {"eV": 4.16, "percent_on_the_guest": 0}}}}, "HSE06": {"moments_and_shares": "Hirshfeld's and Voronoi's, in our DFT code", "by_charge": {"+1": {"is_settled": false, "nearest_atoms_Å": {"O": [0.97, 2.09], "La": [2.49, 2.82]}, "largest_move_of_a_host_atom_Å": 0.4, "the_cell's_moment_μB": 0, "highest_filled_orbital": {"eV": -0.09, "percent_on_the_guest": 0}, "lowest_empty_orbital": {"eV": 5.21, "percent_on_the_guest": 2}}, "-1": {"is_settled": false, "nearest_atoms_Å": {"La": [2.44, 2.48, 2.49, 2.49], "O": [2.73, 2.74, 2.74, 2.77, 2.77, 2.77]}, "largest_move_of_a_host_atom_Å": 0.18, "the_cell's_moment_μB": 0, "highest_filled_orbital": {"eV": 0.38, "percent_on_the_guest": 42}, "lowest_empty_orbital": {"eV": 5.24, "percent_on_the_guest": 0}}}}, "DD-RSH-CAM": {"moments_and_shares": "Hirshfeld's and Voronoi's, in our DFT code", "by_charge": {"+1": {"is_settled": false, "nearest_atoms_Å": {"O": [0.96, 2.12], "La": [2.51, 2.81]}, "largest_move_of_a_host_atom_Å": 0.41, "the_cell's_moment_μB": 0, "highest_filled_orbital": {"eV": -0.1, "percent_on_the_guest": 0}, "lowest_empty_orbital": {"eV": 6.48, "percent_on_the_guest": 2}}, "-1": {"is_settled": false, "nearest_atoms_Å": {"La": [2.44, 2.49, 2.49, 2.5], "O": [2.73, 2.74, 2.74, 2.77, 2.77, 2.77]}, "largest_move_of_a_host_atom_Å": 0.18, "the_cell's_moment_μB": 0, "highest_filled_orbital": {"eV": 0.56, "percent_on_the_guest": 50}, "lowest_empty_orbital": {"eV": 6.54, "percent_on_the_guest": 0}}}}}, "structure": {"host": {"relaxed_in": "r²SCAN", "relaxed_by": "our DFT code", "cell": {"a": 11.379}, "sites": [["La", "8a", 0, 0, 0], ["La", "24d", 0.2789, 0, 0.25], ["O", "48e", 0.102, 0.1393, 0.6285]], "starting_structure": "a calculated one from the Materials Project"}, "defect_in_r²SCAN": {"supercell_vectors_Å": [[0.0, 0.0, -11.379], [0.0, 11.379, 0.0], [11.379, 0.0, 0.0]], "the_16_nearest_atoms_from_the_guest_by_charge_Å": {"+1": [["O", 0.62, -0.66, 0.38], ["O", -1.37, 1.47, 0.53], ["La", -0.36, 0.38, 2.45], ["La", 2.64, 0.03, -1.01], ["La", -0.33, -2.63, -1.02], ["O", 1.29, 1.69, -2.07], ["O", -1.87, -1.1, -2.07], ["O", 1.18, -1.37, -2.52], ["La", -0.3, 3.16, -0.92], ["La", -3.15, 0.62, -0.91], ["La", -0.3, 0.31, -3.44], ["O", -1.76, 1.98, -2.49], ["La", 2.24, -2.56, 1.98], ["O", 1.28, -1.07, 3.57], ["O", -1.79, -1.37, 3.23], ["O", 1.16, 2.04, 3.24]], "-1": [["La", 1.42, 1.42, 1.42], ["La", -1.59, 1.44, -1.26], ["La", -1.26, -1.59, 1.44], ["La", 1.44, -1.26, -1.59], ["O", 0.39, -2.69, 0.04], ["O", -2.69, 0.04, 0.39], ["O", 0.04, 0.39, -2.69], ["O", -0.09, 0.04, 2.76], ["O", 2.76, -0.09, 0.04], ["O", 0.04, 2.76, -0.09], ["O", -2.7, -3.0, -0.09], ["O", -3.0, -0.09, -2.7], ["O", -0.09, -2.7, -3.0], ["O", 0.34, 3.09, 2.96], ["O", 2.96, 0.34, 3.09], ["O", 3.09, 2.97, 0.34]]}}}, "notes": {"on all the methods": ["Charges from +1 to −1 were calculated, in a supercell of 80 atoms whose images lie 11.4 Å apart. There, at one mean-value k-point, away from Γ, VASP relaxed 40 defect structures with PBEsol, and then, with r²SCAN, the best at each charge that the defect held. A relaxation stops, often at its first step in the second functional, once it is predicted to gain under 4 meV more in the first or 8 meV in the second (16 after its first step), and that gain is counted. One that runs out of steps may have up to 50 meV left. The size correction (after Kumagai and Oba) uses a static permittivity of 17.3. Of the structures in PBEsol, 24 began from random places, at charges of +1 and −1, and one of these came to no usable end. Where PBEsol left other forms near the best there, the lowest few were relaxed in r²SCAN too. Last, three in PBEsol began from the best structure of a nearby charge. That stage found no clearly lower state that is counted.", "Much of the conduction-band bottom lies on La, whose 4f levels r²SCAN misplaces, so the defect's levels are less sure than usual.", "Only its likeliest places and some random ones were calculated, so a lower one may have been missed.", "Only the nearest neighbours are listed, so longer bonds may be left out.", "Every value leaves out spin–orbit coupling, which in r²SCAN hardly changes the host's gap.", "The host was relaxed with its symmetry kept. On a coarser k-mesh that both codes took, VASP's gap with the supercell's PAW files differs from our DFT code's in HSE06 by +0.018 eV (+0.4%), and in DD-RSH-CAM by −0.001 eV (+0.0%).", "DD-RSH-CAM's share of exact exchange comes from the electronic permittivity in r²SCAN, and wasn't made self-consistent. Fitted to the screening in the random-phase approximation on r²SCAN's bands, its inverse range is 1.35 Å⁻¹.", "The search can still miss a lower structure. In 91 settled defects of a random sample, twelve further random starting structures at each charge that they held lowered the least energy at some Fermi level by over 0.1 eV in 11, in r²SCAN's first supercell. The median of those falls was 0.4 eV (17% of the gap), and the largest 1.9 eV. Counting unstable charges too, 27 of 424 states fell by over 0.1 eV. This record's values include no such further random structures.", "To scale any error here, 0.1 eV is 2% of this crystal's gap in HSE06. The tests and other runs of ours that the methods' notes cite mostly used earlier builds of the programs."], "on r²SCAN": ["Aligned by the mean electrostatic potential, HSE06's valence-band top lies 0.67 eV below r²SCAN's, and its conduction-band bottom 0.35 eV above r²SCAN's, whose gap is 3.90 eV with the supercell's settings. Unless it is said below, a deep level stays put while those edges move, so its depth changes by that edge's shift.", "With r²SCAN, VASP also relaxed the states that are stable or nearly so in a larger supercell, of 160 atoms whose images lie 16.1 Å apart, and corrected them likewise. That changed their energies by +0.01 eV at +1 and −0.01 eV at −1. The results include those changes, while the structures are the first cell's. Any other charge takes the change of the nearest one that was repeated. Counting from the valence-band top, the first cell alone gave (+1/−1) unsettled at 2.97 eV.", "The level (+1/−1) is where those two charges cross, but the charge 0 may be stable between them, since the search for a trapped electron found, as its lowest, one that has at most a quarter of its orbital on any one atom, and whose depth this method can't give. Such a carrier can still be a small polaron that one atom shares with its neighbours. By r²SCAN or r²SCAN+rVV10, with the self-interaction taken out, most that we examined had over two thirds of their orbital on seven atoms. The charge of −1 may not be stable at all, since the state at a charge of 0 may lie lower.", "At a charge of +1, it has 1 O at 0.99 Å. At a charge of −1, it has 4 La at 2.46 to 2.49 Å and 6 O at 2.72 to 2.76 Å.", "These further numbers aren't settled. A state at a charge of 0 isn't counted, since a carrier might trap itself more deeply. If it is counted, then by r²SCAN's own states, at +1, 0 and −1, the metastable (+1/0) lies 0.59 eV below the conduction-band bottom. At a charge of 0 the search for a trapped electron found one that is bound by 0.67 eV, but only 24% of it lies on its leading atom. The distortion that traps the electron costs 0.93 eV, so that its light would peak at 3.32 eV.", "H₂ is taken as no richer than at 1000 K and 1 bar, and all else is at 0 K. With the Fermi level less than 1.94 eV above the valence-band top, or less than 0.93 eV below the conduction-band bottom, its energy is below zero, so it would form until it had pushed the Fermi level back.", "HSE06 often makes so wide a gap too narrow, by a few tenths of an eV or, in the widest, by over 2 eV, so levels may lie further from one edge or both than is given, and one just inside the true gap may be missed. The edges' error also passes into the formation energies of charged states, and of those with a shallow or localised carrier.", "The chemical potentials rest on energies at 0 K in r²SCAN, by our DFT code, of the elements, the host and any competing phases, each relaxed within its symmetry and searched for lower magnetic states in small cells. Those phases were picked from lists of known and predicted crystals by earlier calculations and learned potentials' estimates, so one may have been missed. Unmeasured cells that seem to be only the host with a little of the guest weren't counted."], "on HSE06": ["Our DFT code then relaxed the perfect cell and three of the defect's structures in HSE06, on the same lattice. The perfect cell's atoms moved by up to 0.01 Å, which gained 0.01 eV, and the defect's structures were given the same moves beforehand. The valence-band top and the gap of 4.94 eV are HSE06's by our DFT code for the crystal's own cell, whose atoms were relaxed likewise, but on a k-mesh and with its symmetry kept. That widened the gap by 0.02 eV.", "At each structure's end our DFT code searched for a lower electronic state, with the net spin free. The atoms were held in that search, so it can miss a state that is lower only once they have moved. For the states that count it found none more than 0.03 eV lower.", "With r²SCAN, VASP also relaxed the states that are stable or nearly so in a larger supercell, of 160 atoms whose images lie 16.1 Å apart, and corrected them likewise. That changed their energies by +0.01 eV at +1 and −0.01 eV at −1. HSE06 wasn't run in that cell, and its energies at those charges are given the same changes. Any other charge takes the change of the nearest one that was repeated.", "As the Fermi level rises through the gap, the defect's charge seems to go from +1 to −1. (+1/−1) isn't settled: at a charge of 0, the search for a trapped electron found, as its lowest, one that has at most a quarter of its orbital on any one atom, and whose depth this method can't give. Such a carrier can still be a small polaron that one atom shares with its neighbours. By r²SCAN or r²SCAN+rVV10, with the self-interaction taken out, most that we examined had over two thirds of their orbital on seven atoms. Whatever that state's energy, the charges +1 and −1 cross 3.11 eV above the valence-band top and 1.84 eV below the conduction-band bottom, so the donor level is at least that deep. The charge of −1 may not be stable at all, since the state at a charge of 0 may lie lower.", "Counting from the valence-band top, the study from r²SCAN's energies, in HSE06's gap of 4.92 eV on r²SCAN's structure, has (+1/−1) unsettled at 2.96 eV.", "At a charge of +1, it has 1 O at 0.97 Å. At a charge of −1, it has 4 La at 2.44 to 2.49 Å and 6 O at 2.73 to 2.77 Å.", "The defect's own relaxation in HSE06 gained 0.01 eV at +1 and 0.00 eV at −1.", "From H₂ gas at 1000 K and 1 bar, whatever else that would form, H⁺ costs −2.10 eV with the Fermi level at the valence-band top.", "These further numbers aren't settled. A state at a charge of 0 isn't counted, since a carrier is held only weakly or loosely, and a distortion that wasn't calculated might trap it. If it is counted, then by HSE06's own states, at +1, 0 and −1, the metastable (+1/0) lies 0.52 eV below the conduction-band bottom, and the uncounted state at a charge of 0 misses being stable by 1.32 eV.", "HSE06 often makes so wide a gap too narrow, by a few tenths of an eV or, in the widest, by over 2 eV, so levels may lie further from one edge or both than is given, and one just inside the true gap may be missed."], "on DD-RSH-CAM": ["Our DFT code then relaxed the perfect cell and three of the defect's structures in DD-RSH-CAM, on the same lattice. The perfect cell's atoms moved by up to 0.01 Å, which gained 0.02 eV, and the defect's structures were given the same moves beforehand. The valence-band top and the gap of 6.22 eV are DD-RSH-CAM's by our DFT code for the crystal's own cell, whose atoms were relaxed likewise, but on a k-mesh and with its symmetry kept. That widened the gap by 0.03 eV. DD-RSH-CAM's share of exact exchange falls from 100% at short range to 25% at long range, which is the inverse of the crystal's electronic permittivity, and is half way between at 0.4 Å.", "At each structure's end our DFT code searched for a lower electronic state, with the net spin free. The atoms were held in that search, so it can miss a state that is lower only once they have moved. For the states that count it found none more than 0.03 eV lower.", "With r²SCAN, VASP also relaxed the states that are stable or nearly so in a larger supercell, of 160 atoms whose images lie 16.1 Å apart, and corrected them likewise. That changed their energies by +0.01 eV at +1 and −0.01 eV at −1. DD-RSH-CAM wasn't run in that cell, and its energies at those charges are given the same changes. Any other charge takes the change of the nearest one that was repeated.", "As the Fermi level rises through the gap, the defect's charge seems to go from +1 to −1. (+1/−1) isn't settled: at a charge of 0, the search for a trapped electron found, as its lowest, one that has at most a quarter of its orbital on any one atom, and whose depth this method can't give. Such a carrier can still be a small polaron that one atom shares with its neighbours. By r²SCAN or r²SCAN+rVV10, with the self-interaction taken out, most that we examined had over two thirds of their orbital on seven atoms. Whatever that state's energy, the charges +1 and −1 cross 4.08 eV above the valence-band top and 2.13 eV below the conduction-band bottom, so the donor level is at least that deep. The charge of −1 may not be stable at all, since the state at a charge of 0 may lie lower.", "Counting from the valence-band top, the study from r²SCAN's energies, in HSE06's gap of 4.9 eV, has (+1/−1) unsettled at 2.96 eV.", "At a charge of +1, it has 1 O at 0.96 Å. At a charge of −1, it has 4 La at 2.44 to 2.50 Å and 6 O at 2.73 to 2.77 Å.", "The defect's own relaxation in DD-RSH-CAM gained 0.03 eV at +1 and 0.00 eV at −1.", "From H₂ gas at 1000 K and 1 bar, whatever else that would form, H⁺ costs −3.20 eV with the Fermi level at the valence-band top.", "These further numbers aren't settled. A state at a charge of 0 isn't counted, since a carrier is held only weakly or loosely, and a distortion that wasn't calculated might trap it. If it is counted, then by DD-RSH-CAM's own states, at +1, 0 and −1, the metastable (+1/0) lies 0.91 eV below the conduction-band bottom, and the uncounted state at a charge of 0 misses being stable by 1.23 eV.", "In our tests on oxides of Zn, Cd or main-group metals, DD-RSH-CAM's gap was usually wider than the measured one, in nine of them by 0.7 eV on average. So this gap may be too wide, and levels may lie nearer one edge or both than is given."]}, "run_times": ["HSE06 single point, with a search for lower states, in our DFT code (80 atoms): 20 s on one H100.", "HSE06 relaxation, with a search for lower states, in our DFT code, 4 runs (80 to 81 atoms): 761 to 2,146 s each on 8 vCPUs (AMD EPYC, Intel Xeon).", "HSE06 band edges of the host in our DFT code (40 atoms): 65 s on 16 vCPUs (Intel Xeon).", "HSE06 relaxation of the host's own cell in our DFT code (40 atoms): 213 s on 8 vCPUs (Intel Xeon).", "HSE06 band edges of the host in our DFT code (40 atoms): 107 s on 8 vCPUs (AMD EPYC).", "DD-RSH-CAM single point, with a search for lower states, in our DFT code (80 atoms): 868 s on 8 vCPUs (AMD EPYC).", "DD-RSH-CAM relaxation, with a search for lower states, in our DFT code, 4 runs (80 to 81 atoms): 1,230 to 5,712 s each on 8 vCPUs (AMD EPYC, Intel Xeon).", "DD-RSH-CAM band edges of the host in our DFT code (40 atoms): 56 s on 16 vCPUs (AMD EPYC).", "DD-RSH-CAM relaxation of the host's own cell in our DFT code (40 atoms): 200 s on 8 vCPUs (AMD EPYC).", "DD-RSH-CAM band edges of the host in our DFT code (40 atoms): 292 s on 8 vCPUs (Intel Xeon).", "HSE06 single point of a reference in our DFT code (2 atoms): 5 s on 8 vCPUs (AMD EPYC).", "DD-RSH-CAM single point of a reference in our DFT code (2 atoms): 23 s on 8 vCPUs (Intel Xeon).", "r²SCAN single point, with a search for lower states, in our DFT code, 3 runs (80 to 81 atoms): 114 to 158 s each on 8 vCPUs (AMD EPYC, Intel Xeon).", "r²SCAN single point of a reference in our DFT code (2 atoms): 4 s on 8 vCPUs (AMD EPYC)."]}